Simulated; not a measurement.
{"formula": "Sc2Te3", "space_group": "P2_1/m", "property": "band gap", "method": {"name": "HSE06, without phonons or spin–orbit coupling, but for the values that name the coupling", "program": "dft"}, "notes": ["The change that spin–orbit coupling makes to the gap is from HSE06 made self-consistent with it.", "In our tests on 16 gaps under 4 eV, HSE06 with the coupling was 0.2 eV narrower than measured on average, and it can be 1 eV narrower in an ionic crystal.", "Coordinates of k are in the reciprocal axes of the conventional cell.", "The remaining notes are on the crystal's structure and ground state.", "The ground state's two gaps alone don't show whether spin–orbit coupling has inverted the bands."], "values": {"band_gap_eV": 0.86, "gap_type": "indirect", "valence_top_at": "Γ", "conduction_bottom_at": "zone-boundary point k = (0.5, 0.5, −0.5)", "least_direct_gap_eV": 0.93, "least_direct_gap_at": "Γ", "band_gap_with_spin_orbit_eV": 0.55, "least_direct_gap_with_spin_orbit_eV": 0.64}, "structure": {"cell": {"a": 7.201, "b": 4.113, "c": 10.368, "beta": 102.78}, "sites": [["Sc", "2e", 0.1324, 0.25, 0.1464], ["Sc", "2e", 0.2701, 0.25, 0.5102], ["Te", "2e", 0.5217, 0.25, 0.3256], ["Te", "2e", 0.748, 0.25, 0.0043], ["Te", "2e", 0.9657, 0.25, 0.6608]], "relaxed_in": "r²SCAN+rVV10", "starting_structure": "a calculated one from the Alexandria database"}, "ground_state": {"method": "r²SCAN+rVV10", "program": "dft", "energy_above_hull_meV_per_atom": 15, "band_gap_eV": 0.46, "band_gap_with_spin_orbit_eV": 0.19, "magnetic_order": "none"}, "notes_on_the_results": {"notes": ["The remaining notes are on the crystal's structure and ground state.", "The crystal lies 15 meV per atom above another structure of this formula, a measured one (COD 9008008) in space group Fddd."], "on_the_method": {"known_error": "In our tests on 27 semiconductors to which it gave under 1 eV, HSE06 missed the measured gap by 0.2 eV on average."}}, "run_times": {"this_property": ["HSE06 single point with band energies, 3 runs (10 atoms): from 42 s (36 k-points, bands at 4 k-points) to 71 s (18 k-points, bands at 7 k-points) on 16 vCPUs, summing to 2.6 min.", "HSE06+SOC single point (10 atoms, 36 k-points): 2.5 min on 16 vCPUs (AMD EPYC).", "HSE06+SOC single point with band energies (10 atoms, 36 k-points, bands at 5 k-points): 3.2 min on 32 vCPUs (AMD EPYC).", "Together these used 3.1 vCPU-hours."]}}